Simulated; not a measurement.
{"formula": "LaMgGa", "space_group": "P-62m", "property": "electron–phonon coupling and superconductivity", "method": {"name": "An attempt at harmonic phonons and their coupling to the electrons by linear response in r²SCAN, without spin–orbit coupling, and then at the isotropic Eliashberg equations, with an assumed μ* of 0.13, the conventional value (arXiv:cond-mat/9604124), which we take at the phonons' root mean square energy", "program": "dft"}, "notes": ["The DFT code relaxed the crystal again in r²SCAN, where its volume is the same. Linear response gave its harmonic phonons and their coupling to the electrons, on a mesh that stands for a supercell 14 Å wide. The electrons' smearing of 0.4 eV, with which the phonons were calculated, can hide a weak charge-density wave. For the sums over the Fermi surface, the phonons and their coupling were interpolated onto a much denser mesh."], "caution": "Some of these results are doubtful; see the notes after them.", "values": {"electron_phonon_coupling_lambda": null, "superconducting_temperature_K": null}, "structure": {"cell": {"a": 7.582, "c": 4.63}, "sites": [["La", "3f", 0.4234, 0, 0], ["Mg", "3g", 0.7589, 0, 0.5], ["Ga", "1a", 0, 0, 0], ["Ga", "2d", "1/3", "2/3", 0.5]], "relaxed_in": "r²SCAN", "starting_structure": "a measured one from the Crystallography Open Database"}, "ground_state": {"method": "r²SCAN", "program": "dft", "energy_above_hull_meV_per_atom": 0, "magnetic_order": "none"}, "notes_on_the_results": {"notes": ["No value is given. It is a semimetal or a poor metal, with a plasma energy of 1.0 eV in r²SCAN, whose few carriers depend too much on the functional and the mesh.", "The run's numbers follow all the same. They may be far off.", "Coupling: λ = 0.12, with 0.12 states per eV per atom at r²SCAN's Fermi level. The density of states is averaged over much less than 0.1 eV, and a mean over that range differs from it. The phonons that couple have a logarithmic mean of 12.2 meV and a root mean square of 13.8 meV, so λ⟨ω²⟩ = 22 meV². That product goes inversely as the mass of the atoms that move, so it weighs light atoms most, and compares the strength of scattering only between crystals of like masses. The highest phonon is 31.4 meV.", "Phonons under 13.3 meV give half of λ. By wavevector, the 14% of the zone that couples most strongly gives half. The three lowest of the 27 branches give 16%. By the atoms that move, La gives 0.06, Mg gives 0.01 and Ga gives 0.05.", "Transition: the isotropic Eliashberg equations give none down to 0.1 K with an assumed repulsion of μ* = 0.13, or even 0.10.", "The coupling makes the electrons 1 + λ = 1.12 times as heavy, and with that their heat capacity over the temperature is γ = 0.96 mJ/(mol K²) per formula unit. The bands alone give a plasma energy of E = 1.0 eV and a Fermi speed of v = 0.29 × 10⁶ m/s, in the mean over directions. With no isotropic transition, no gap, penetration depth or coherence length is given.", "With an eighth of the points on the mesh for the Fermi surface, λ comes out 2% lower. The density of states on the mesh for the Fermi surface is 9% below the converged one, so λ is probably about as much too low. The figure that is given for the states at the Fermi level is the converged one, and not the mesh's. The phonons' own mesh wasn't refined. At q = (0, 0, 0.5) and q = (0.5, 0, 0.5) in the reciprocal axes of the cell that is given, where a distortion would double the primitive cell, the phonons are merely interpolated, so an instability there could be missed."], "on_the_method": {"known_error": "In our tests on 39 superconductors it gave 0.3 to 5.5 times the measured transition temperature, and typically 1.3 times, on 20 its λ was typically 1.5 times the value inferred from experiment, and a few metals that hardly superconduct, or don't, got transitions of up to 12 K. Those runs had passed the checks that this one failed."}}, "run_times": {"this_property": ["r²SCAN single point, 2 runs (9 atoms): 9 s (45 k-points) and 22 s (539 k-points) on 4 vCPUs (AMD EPYC).", "r²SCAN relaxation (9 atoms, 200 k-points, 2 steps): 18 s on 4 vCPUs (AMD EPYC).", "r²SCAN DFPT electron–phonon coupling with its ground state, Boltzmann resistivity and Eliashberg equations (9 atoms, 96 k-points, 12-point q-mesh, 2,592-point fine k- and q-mesh): 20 min on 60 vCPUs (AMD EPYC).", "Together these used 20 vCPU-hours."]}}